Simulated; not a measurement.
{"formula": "CsMg(NH)(NH2)", "space_group": "Pnma", "property": "spin–orbit splittings at the band edges", "method": {"name": "r²SCAN with spin–orbit coupling", "program": "dft", "known_error": "In our tests on 11 semiconductors with no atom heavier than tellurium, r²SCAN's split-off energies were typically 5% under the measured ones (in Carrier and Wei, arXiv:cond-mat/0403409), while its gaps are usually too narrow, and its spin splittings have had only one test against measurement (Sakano et al., arXiv:1205.3005)."}, "notes": ["The bands, and so the gap, were made self-consistent with spin–orbit coupling, with no atom moved.", "The crystal has an inversion, which with time reversal keeps every level twofold, so no band's spins are split.", "The remaining notes are on the crystal's structure and ground state.", "The gap in r²SCAN is typically 20 to 30% too narrow, by our tests."], "structure": {"cell": {"a": 10.003, "b": 3.761, "c": 10.344}, "sites": [["Cs", "4c", 0.1792, 0.25, 0.1201], ["Mg", "4c", 0.4856, 0.25, 0.8969], ["N", "4c", 0.0643, 0.25, 0.7909], ["N", "4c", 0.1031, 0.25, 0.4352], ["H", "4c", 0.2034, 0.25, 0.4171], ["H", "8d", 0.119, 0.0378, 0.8217]], "relaxed_in": "r²SCAN", "starting_structure": "a guess, made by putting other elements into another crystal's structure, and relaxing or resizing it with learned potentials"}, "values": {"r²SCAN_gap_without_the_coupling_eV": 2.35, "r²SCAN_gap_with_the_coupling_eV": 2.35, "valence_top_at": "Γ", "conduction_bottom_at": "Γ", "valence_spin_splitting_meV": 0, "valence_spin_splitting_coefficient_α_eV_Å": 0, "conduction_spin_splitting_meV": 0, "conduction_spin_splitting_coefficient_α_eV_Å": 0}, "ground_state": {"method": "r²SCAN", "program": "dft", "energy_above_hull_meV_per_atom": 0, "magnetic_order": "none"}, "notes_on_the_results": {"notes": ["Without the coupling, neither edge is a threefold level that lies clear of the other bands, so no split-off energy is given."]}, "run_times": {"this_property": ["r²SCAN+SOC single point with band energies (28 atoms, 24 k-points, with a search for the band edges over many further k-points): 20 s on 16 vCPUs (Intel Xeon)."]}}